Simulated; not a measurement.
{"formula": "TiOs", "space_group": "Pm-3m", "property": "phonon-limited electrical resistivity", "method": {"name": "Harmonic phonons and their coupling to the electrons by linear response in PBEsol, with spin–orbit coupling, and then the Boltzmann equation, whose result our own script scales to the converged plasma energy", "program": "dft", "known_error": "In our tests on 16 heavy metals it gave 0.6 to 1.3 times the measured resistivities, and typically 0.85 times."}, "notes": ["The mesh of phonons stands for a supercell 13 Å wide. The electrons' smearing of 0.4 eV, with which the phonons were calculated, can hide a weak charge-density wave. For the sums over the Fermi surface, the phonons and their coupling were interpolated onto a much denser mesh.", "The wire is a square one along an edge of the cubic cell, whose walls scatter every electron diffusely. Wires in other directions may differ: in our two tests on cubic metals, they gave up to 7% more in NiAl, and about twice as much in ReO₃.", "In our tests on 19 superconductors, which were without spin–orbit coupling, λ in PBEsol missed the value inferred from experiment by a factor of 1.4 on average.", "It's in PBEsol since we don't run r²SCAN's linear response with spin–orbit coupling."], "caution": "Some of these results are doubtful; see the notes after them.", "values": {"resistivity_300K_microohm_cm": 4.7, "resistivity_rise_300K_percent_per_K": 0.4, "resistivity_77K_microohm_cm": 0.43, "resistivity_of_8nm_wire_along_best_of_three_axes_300K_microohm_cm": 31, "current_weighted_mean_free_path_300K_nm": 50, "drude_lifetime_300K_fs": 56, "electronic_thermal_conductivity_by_wiedemann_franz_300K_W_per_m_K": 160, "plasma_energy_eV": 4.3, "root_mean_square_fermi_speed_1e6_m_per_s": 0.73, "states_of_both_spins_at_fermi_level_per_eV_per_atom": 0.19, "electron_phonon_coupling_lambda": 0.1, "transport_electron_phonon_coupling": 0.09, "phonon_energy_below_which_half_of_the_transport_coupling_lies_meV": 29, "phonon_energy_below_which_half_of_the_resistivity_at_77K_lies_meV": 20}, "structure": {"cell": {"a": 3.081}, "sites": [["Ti", "1a", 0, 0, 0], ["Os", "1b", 0.5, 0.5, 0.5]], "relaxed_in": "r²SCAN", "starting_structure": "a measured one from the Crystallography Open Database"}, "ground_state": {"method": "r²SCAN", "program": "dft", "energy_above_hull_meV_per_atom": 0, "magnetic_order": "none"}, "notes_on_the_results": {"notes": ["The values aren't for the structure given, but for the one to which it relaxes again in PBEsol without spin–orbit coupling, where its volume is 1.9% smaller.", "In μΩ cm, the resistivity is 1207 times the transport coupling, λ_tr, over the square of the plasma energy in eV, times 0.90 for how fully 300 K excites the phonons, and times 0.88 for the rest: the current favours the states that scatter least, and the bands change within kT of the Fermi level. The rise with temperature and the value at 77 K are by Ziman's formula, which at 77 K lay 10 to 80% above the full Boltzmann equation in our tests.", "The mean free path isn't scaled to the converged plasma energy, and its convergence with the mesh for the Fermi surface wasn't checked. With an eighth of the points on the mesh for the Fermi surface, the resistivity comes out within 1%, and the wire's differs by under 1%. The full mesh's density of states is within 3% of the converged one. The phonons' own mesh wasn't refined. At q = (0.5, 0, 0) and q = (0.5, 0.5, 0) in the reciprocal axes of the cell that is given, where a distortion would double the primitive cell, the phonons are merely interpolated, so an instability there could be missed."]}, "run_times": {"this_property": ["PBEsol single point (2 atoms, 500 k-points): 5 s on 4 vCPUs (AMD EPYC 7R43).", "PBEsol relaxation, 2 runs (2 atoms): 5 s (6,750 k-points, 4 steps) and 6 s (3,456 k-points, 5 steps) on 4 vCPUs.", "PBEsol+SOC DFPT electron–phonon coupling with its ground state, Boltzmann resistivity and Eliashberg equations (2 atoms, 1,458 k-points, 54-point q-mesh, 21,296-point fine k- and q-mesh): 12 min on 16 vCPUs (AMD EPYC).", "Together these used 3.1 vCPU-hours."]}}